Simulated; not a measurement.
{"formula": "ThTi2O6", "space_group": "C2/c", "property": "surface energy and band edges", "of": {"face": "(1 1 0)", "termination": "O, with O at 0.33 Å and Ti at 0.64 Å beneath it as cut"}, "method": {"name": "r²SCAN on a slab, with HSE06 for the band edges that are marked so", "program": "dft", "known_error": "In our tests on ten faces, ionisation energies were on average 0.4 eV off in HSE06 and 0.8 in r²SCAN, and up to 1.1 and 1.7 too low (MgO), and seven faces' affinities 0.3 and 0.4 eV off on average, and up to 0.9 and 1.2; the surface energy is untested."}, "notes": ["The band edges are the crystal's own, and leave out the face's states in the gap.", "The cut breaks 5.9 Th–O (2.48 Å) and 5.9 Ti–O (1.86 Å) bonds per nm², for the two new faces together.", "The slab is bare and stoichiometric. A learned potential (PET-OMat) chose its cut and starting positions, from which r²SCAN relaxed it, with its middle held. A reconstruction may have been missed.", "The values leave out spin–orbit coupling.", "The remaining notes are on the crystal's structure and ground state.", "In a wide-gap oxide of Ti, V, Nb, Ta, Mo or W, the gap in r²SCAN is typically 0 to 15% below the measured edge of absorption, by our tests."], "values": {"surface_energy_J_per_m2": 0.93, "ionisation_energy_eV": 7.87, "electron_affinity_eV": 4.21, "ionisation_energy_hse06_eV": 8.65, "electron_affinity_hse06_eV": 3.74, "gap_at_face_eV": 3.39, "filled_surface_states_above_valence_top_eV": 0.27, "tensile_surface_stress_averaged_over_directions_N_per_m": 1.3, "outer_atoms_move_out_from_slab_middle_A": {"O": -0.06}}, "structure": {"cell": {"a": 10.824, "b": 8.594, "c": 5.199, "beta": 115.1}, "sites": [["Th", "4e", 0, 0.1904, 0.25], ["Ti", "8f", 0.2308, 0.4182, 0.9409], ["O", "8f", 0.1369, 0.0413, 0.6524], ["O", "8f", 0.1406, 0.2577, 0.0317], ["O", "8f", 0.1395, 0.411, 0.5326]], "relaxed_in": "r²SCAN", "starting_structure": "a measured one from the Crystallography Open Database", "slab": {"atoms": 54, "thickness_A": 19.4, "surface_cell": {"a": 5.2, "b": 6.91, "gamma": 70.6}}}, "ground_state": {"method": "r²SCAN", "program": "dft", "energy_above_hull_meV_per_atom": 2, "magnetic_order": "none"}, "notes_on_the_results": {"notes": ["Another cut of this face gives 0.95 J/m²."]}, "run_times": {"this_property": ["The learned potential PET-OMat, first guess at the structure, which DFT may not use (18 atoms): 10 s on 4 vCPUs (AMD EPYC).", "The learned potential PET-OMat, screening and relaxations of candidate slabs, 3 runs (at most 128 atoms): from 81 s (1 face) to 6.8 min (14 faces) on 16 vCPUs, summing to 9.8 min.", "r²SCAN relaxation in a fixed cell, 8 runs (cell with vacuum): from 28 s (36 atoms, 12 k-points, 7 steps) to 80 s (108 atoms, 6 k-points, 8 steps) on 16 vCPUs (AMD EPYC), summing to 6.6 min.", "r²SCAN single point, 10 runs (cell with vacuum): from 12 s (36 atoms, 12 k-points) to 51 s (108 atoms, 6 k-points) on 16 vCPUs, summing to 4.3 min.", "r²SCAN single point, 5 runs: from 14 s (18 atoms, 48 k-points) to 25 s (36 atoms, 6 k-points, cell with vacuum) on 4 vCPUs (AMD EPYC), summing to 93 s.", "r²SCAN single point with band energies, 4 runs (cell with vacuum): from 42 s (54 atoms, 12 k-points, bands at 29 k-points) to 89 s (108 atoms, 6 k-points, bands at 17 k-points) on 16 vCPUs, summing to 3.9 min.", "r²SCAN single point with band energies, 2 runs (18 atoms, bands at 1 k-point): 10 s (30 k-points) and 10 s (36 k-points) on 4 vCPUs (AMD EPYC).", "HSE06 single point with band energies (18 atoms, 30 k-points, bands at 7 k-points): 18 s on 16 vCPUs (AMD EPYC).", "HSE06 single point, 4 runs (cell with vacuum): from 29 s (36 atoms, 6 k-points) to 1.7 min (72 atoms, 4 k-points) on 16 vCPUs (AMD EPYC), summing to 4.3 min.", "Together these used 7.9 vCPU-hours.", "These runs were for 4 cuts of its faces together."]}}